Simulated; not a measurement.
{"formula": "MgTi3Zn4", "space_group": "Pmmm", "property": "electric field gradients and quadrupole couplings", "method": {"name": "r²SCAN", "program": "dft", "known_error": "In our tests on 74 crystals, none a known magnet or with a U, 83 quadrupole couplings lay typically 10% from the measured ones, but small ones can be far off, and in four salts with nearly degenerate d orbitals Fe's Mössbauer splittings were mostly 1.6 to 3 times too large."}, "notes": ["The gradients are for atoms at rest. Vzz is the tensor's principal value of largest size. A coupling is the size of eQVzz/h, for the isotope's tabulated quadrupole moment Q (Stone, IAEA, INDC(NDS)-0833, 2021). A site's number counts its element's sites in the structure's order.", "The gradients are those of the magnetic state, whose order, uneven filling of the orbitals or slight distortion can give a site a gradient or an asymmetry that the structure's symmetry forbids. Where it makes a site's atoms differ, the largest is given. An NQR line leaves out the hyperfine field of that order, which would split it.", "The remaining notes are on the crystal's structure and ground state.", "r²SCAN can give a metal moments that are too large, or that the real one lacks, and can choose the wrong order."], "caution": "Some of these results are doubtful; see the notes after them.", "structure": {"cell": {"a": 3.266, "b": 4.37, "c": 8.774}, "sites": [["Mg", "1a", 0, 0, 0], ["Ti", "1c", 0, 0, 0.5], ["Ti", "2r", 0, 0.5, 0.2533], ["Zn", "1f", 0.5, 0.5, 0], ["Zn", "1h", 0.5, 0.5, 0.5], ["Zn", "2s", 0.5, 0, 0.2537]], "relaxed_in": "r²SCAN", "starting_structure": "a calculated one from the Alexandria database"}, "values": {"sites": {"Mg": {"Vzz_1e21_V_per_m2": 1.21, "asymmetry": 0.36, "isotope": "25Mg", "quadrupole_coupling_size_MHz": 5.81, "highest_NQR_line_MHz": 1.7}, "Ti1": {"Vzz_1e21_V_per_m2": 1.42, "asymmetry": 0.73, "isotope": "49Ti", "quadrupole_coupling_size_MHz": 8.47, "highest_NQR_line_MHz": 1.71}, "Ti2": {"Vzz_1e21_V_per_m2": -0.59, "asymmetry": 0.49, "isotope": "49Ti", "quadrupole_coupling_size_MHz": 3.52, "highest_NQR_line_MHz": 0.735}, "Zn1": {"Vzz_1e21_V_per_m2": 4.18, "asymmetry": 0.93, "Vzz_axis": "along b", "isotope": "67Zn", "quadrupole_coupling_size_MHz": 12.3, "highest_NQR_line_MHz": 3.3}, "Zn2": {"Vzz_1e21_V_per_m2": -1.23, "asymmetry": 0.34, "Vzz_axis": "along a", "isotope": "67Zn", "quadrupole_coupling_size_MHz": 3.61, "highest_NQR_line_MHz": 1.06}, "Zn3": {"Vzz_1e21_V_per_m2": 2.48, "asymmetry": 0.55, "Vzz_axis": "along c", "isotope": "67Zn", "quadrupole_coupling_size_MHz": 7.32, "highest_NQR_line_MHz": 2.09}}}, "ground_state": {"method": "r²SCAN", "program": "dft", "energy_above_hull_meV_per_atom": 53, "magnetic_order": "antiferromagnetic"}, "notes_on_the_results": {"notes": ["At Mg, Ti1 and Ti2, a coarser mesh of k-points may change the gradient by up to a quarter, or by 0.04 × 10²¹ V/m² where it is small.", "Where the asymmetry is near 1, Vzz's sign and axis say little."]}, "run_times": {"this_property": ["r²SCAN single point with electric field gradients, 2 runs (16 atoms, spin-polarised): 32 s (352 k-points) and 52 s (792 k-points) on 16 vCPUs (AMD EPYC)."]}}